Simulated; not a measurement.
{"step": "C2H2* → CHC* + H*", "face": "TiN(100)", "about": "Part of a network of reactions for the thermal atomic layer deposition of TiN on itself. The slab was cut from the crystal at rev-vdW-DF2's lattice (a = 4.230 Å), and is 6.4 Å thick, with its lowest 50% of atoms held and N and Ti outermost. In rev-vdW-DF2 it had the lowest surface energy of 6 endings with the film's own formula, of 6 low-index faces that aren't polar, each in its smallest cell. In rev-vdW-DF2's tests of this slab with Cl, CO and an adatom, a finer k-mesh than the energies' moved an energy of adsorption by up to 0.03 eV (1.4%), a wider cell (where the site was the same) by 0.010 eV (0.5%), and more held layers by 0.12 eV (6.2%), where the percentages are of those energies' mean size. Its low work function can bring the program's warning of density in the vacuum, but 7.5 Å more vacuum moved the energies of NH₃, NH₂ and Br by under 0.001 eV (0.1% of their binding). Vibrations are taken on a rigid slab, so by the reduced mass the stretch of a bond to one of its N, other than H's, can be a quarter or more too low.", "method": "Plane-wave PAW DFT in our DFT code. rev-vdW-DF2 made the structures and vibrations, from starts that learned potentials proposed, and r²SCAN+rVV10, optB88-vdW and RPBE are single points on those structures. optB88-vdW is close kin to rev-vdW-DF2, so their agreement shows little, and RPBE has no dispersion, so it binds large fragments too weakly. A star marks what is adsorbed. Each fragment is alone in its cell on a clean face, where a film that grows is crowded and rough. Energies are electronic, with no zero-point energy unless they say so. The slab is Ti48N48, with its lowest 48 atoms held, in a cell of 1.07 nm² by 25 Å, with a dipole correction. Its k-mesh is 2×2 shifted for structures and 3×3 for energies, which are extrapolated from a Gaussian smearing of 0.2 eV. Each energy had a search for lower electronic states. rev-vdW-DF2's also tested for a magnet, and the other methods have spin only where it found one. Wavenumbers are with the slab held still, so by the reduced mass the stretch of a bond to one of its atoms is too low, by up to about half where that atom is much the lighter. Reactants and products are each at their lowest found, and apart, from runs that aren't among those timed here. Free molecules and solids were relaxed in rev-vdW-DF2 too, in cells and meshes of their own, and each method has one cutoff for them and the slab. Atoms count as bonded within 1.22 times the sum of their covalent radii plus 0.1 Å, and hollows of different stacking aren't told apart.", "search": "The learned potential PET-MAD began 18 scans and 40 guesses with the bonds half made, and refined the lowest, which it also tried at 24 other places. Another learned potential climbed from 32 copies of the lowest tops. DFT tried 2 of the lowest paths, and a lower one may exist. Moves between sites and conformers are taken to be faster than the step. One calculator jumped between all these structures, which is the likely cause of any warning on its trajectory's energy.", "known_errors": ["Against 15 barriers of small molecules on Ru, Rh, Ir and NiAl, derived from measurements (three are those of functionals that match molecular beams, one of them RPBE), the mean absolute error was 0.41 eV (46% of the mean size) in rev-vdW-DF2, 0.50 (55%) in r²SCAN+rVV10, 0.35 (39%) in optB88-vdW and 0.16 (18%) in RPBE. On average rev-vdW-DF2 put the 7 from the gas 0.56 eV (77%) too low, the 5 splittings on the surface 0.29 eV (31%) too low and the 3 recombinations 0.28 eV (22%) too high. In rev-vdW-DF2, 29 differences between them of over 0.2 eV (0.87 on average) were 58% off, and 86% had the right sign. So rev-vdW-DF2 missed our pass mark (0.2 eV and 25%, with differences under 50% off and 85% right in sign). RPBE met it. Trends between faces are barely tested. No measured case had a halogen, a precursor or a large ligand, or was on Mo or a silicide.", "A random 162 steps were searched again on PET-MAD alone, about three times as hard and from another seed. In rev-vdW-DF2 its top was over 0.1 eV lower (about 14% of a typical barrier) in 24, and that much higher in 11. Only 10 of the lower ones were converged saddles that lead to the products, and those were at most 0.5 eV lower.", "As a test of the program alone, VASP made r²SCAN+rVV10 single points on the same structures for 1099 steps of smaller fragments without spin. Its barriers differed from our DFT code's by a mean 0.004 eV (0.6% of their mean size), and by at most 0.03."], "outcome": "The top is a saddle that was converged on DFT's forces, with a negative curvature along its mode. DFT relaxations from its two sides gave the structures before and after it. Those could stop at 0.05 eV/Å, so either may be a shelf and no true minimum.", "top_above_the_reactants_eV": {"rev-vdW-DF2": 1.07, "r²SCAN+rVV10": 1.14, "optB88-vdW": 1.04, "RPBE": 0.81, "range": "0.33 eV, 33% of their mean size (0.10 eV without RPBE)"}, "top_above_the_free_molecule_eV": {"rev-vdW-DF2": 0.37, "r²SCAN+rVV10": 0.27, "optB88-vdW": 0.37, "RPBE": 0.82, "range": "0.55 eV, 120% of their mean size (0.10 eV without RPBE)", "signs": "agree"}, "reaction_energy_eV": {"rev-vdW-DF2": 0.5, "r²SCAN+rVV10": 0.32, "optB88-vdW": 0.31, "RPBE": 0.09, "range": "0.41 eV, 134% of their mean size (0.19 eV without RPBE)", "signs": "agree"}, "rates": {"about": "By transition-state theory, at kT/h over the highest in free energy of the top and the two sides, with no tunnelling, diffusion or count of equivalent paths. Where two fragments meet, a constant is per site, and is to be multiplied by both coverages. The adsorbate's atoms vibrate harmonically on a rigid slab, with imaginary modes and those under 50 cm⁻¹ raised to that, which understates the entropy of what is loosely bound.", "°C": [200, 300, 400], "forward": {"rev-vdW-DF2_zero_point_change_to_the_top_eV": -0.18, "rev-vdW-DF2_prefactor_over_the_top_at_300_°C_per_s": "1.0e+14", "log10_rate_constant_per_s": {"rev-vdW-DF2": [4.5, 6.2, 7.5], "r²SCAN+rVV10": [3.7, 5.6, 7.0], "optB88-vdW": [4.8, 6.5, 7.7], "RPBE": [7.2, 8.5, 9.5], "range": [3.5, 2.9, 2.5], "range_without_RPBE": [1.1, 0.9, 0.7]}}, "backward": {"rev-vdW-DF2_zero_point_change_to_the_top_eV": 0.0, "rev-vdW-DF2_prefactor_over_the_top_at_300_°C_per_s": "4.6e+12", "log10_rate_constant_per_s": {"rev-vdW-DF2": [6.6, 7.7, 8.5], "r²SCAN+rVV10": [3.9, 5.5, 6.5], "optB88-vdW": [4.9, 6.2, 7.2], "RPBE": [5.1, 6.4, 7.3], "range": [2.7, 2.2, 2.0], "range_without_RPBE": [2.7, 2.2, 2.0]}}, "from_the_gas": {"about": "Of an ideal gas that is trapped at every collision, and then either leaves or takes this step, on 15 sites a nm².", "collisions_per_site_and_s_at_10_Pa": [16000.0, 14000.0, 13000.0], "log10_chance_per_collision": {"rev-vdW-DF2": [-5.5, -4.8, -4.4], "r²SCAN+rVV10": [-4.4, -4.0, -3.6], "optB88-vdW": [-5.4, -4.8, -4.3], "RPBE": [-10.2, -8.8, -7.7], "range": [5.8, 4.8, 4.1], "range_without_RPBE": [1.1, 0.8, 0.8]}}}, "in_rev-vdW-DF2": {"apart": {"C2H2*": "C to 1 N and 1 Ti; C to 1 Ti", "CHC*": "C to 1 Ti", "H*": "H to 1 Ti"}, "along_the_path": {"before": {"eV_against_the_top_on_the_structures_mesh": -0.77, "parting_C3–H4_Å": 1.07, "bonded": "no bond to the slab"}, "top": {"eV_against_the_top_on_the_structures_mesh": 0.0, "parting_C3–H4_Å": 1.36, "bonded": "C to 1 Ti; H to 1 N and 1 Ti"}, "after": {"eV_against_the_top_on_the_structures_mesh": -0.34, "parting_C3–H4_Å": 2.03, "bonded": "C to 1 Ti; H to 1 N"}}, "at_the_top": {"bonds_to_the_slab_Å": {"C3–Ti(s)": [2.29], "H4–N(s)": [1.35], "H4–Ti(s)": [1.99]}, "own_bonds_Å": {"C1–H2": 1.07, "C1–C3": 1.23, "C3–H4": 1.36}, "bader_charge_e": -0.22, "bader_charges_e": {"C1": -0.41, "H2": 0.13, "C3": -0.28, "H4": 0.34}, "work_function_eV": {"clean": 3.17, "with_it": 3.27}, "d_band_centre_of_the_bonded_atoms_when_clean_eV": 0.79, "largest_move_of_a_slab_atom_Å": 0.11, "wavenumbers_cm-1": "1060i 54 98 245 249 358 615 686 919 1352 1962 3349", "structure_Å": "C1 0.00 0.00 3.39; H2 0.01 -0.08 4.46; C3 -0.01 0.04 2.17; H4 -0.20 0.99 1.21; Ti(s) 0.09 -0.50 -0.06; N(s) -0.34 1.67 0.05"}}, "notes": ["No barrier was sought between the gas and its adsorbed state."], "run_times": ["a search for a fragment's poses with the learned potential PET-MAD (100 atoms): 135 s on 16 vCPUs (AMD EPYC).", "a search for a step's saddles with the learned potential PET-MAD (100 atoms): 630 s on 16 vCPUs (AMD EPYC).", "rev-vdW-DF2 search for a saddle and its ends in our DFT code, with the learned potential PET-MAD choosing the steps (100 atoms): 947 s on 16 vCPUs (Intel Xeon).", "rev-vdW-DF2 relaxation of a slab in our DFT code (96 atoms): 72 s on 16 vCPUs (Intel Xeon).", "rev-vdW-DF2 single point on a slab in our DFT code, with a search for lower electronic states, 3 runs (96 to 100 atoms): 53 to 441 s each on 16 vCPUs (AMD EPYC, Intel Xeon).", "r²SCAN+rVV10 single point on a slab in our DFT code, with a search for lower electronic states, 2 runs (96 to 100 atoms): 141 to 478 s each on 16 vCPUs (AMD EPYC, Intel Xeon).", "optB88-vdW single point on a slab in our DFT code, with a search for lower electronic states, 2 runs (96 to 100 atoms): 53 to 139 s each on 16 vCPUs (AMD EPYC, Intel Xeon).", "RPBE single point on a slab in our DFT code, with a search for lower electronic states, 2 runs (96 to 100 atoms): 54 to 125 s each on 16 vCPUs (AMD EPYC, Intel Xeon).", "searches for saddles and their ends with a learned potential, and not DFT (100 atoms): 16 s on one shared H100.", "rev-vdW-DF2 force constants of an adsorbate by finite differences in our DFT code (100 atoms): 1,134 s on 16 vCPUs (Intel Xeon)."]}